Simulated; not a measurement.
{"formula": "GaBr", "space_group": "C2/m", "property": "relaxed structure and formation energy", "method": {"name": "r²SCAN+rVV10", "program": "dft", "known_error": "On layered crystals in our tests, it missed measured formation enthalpies by 0.08 eV per atom and volumes by 1.9% on average. Its competing phases and elements may have used any of our builds. Put on one zero, their energies agreed within 0.13 meV per atom in nine of ten, but about one magnetic run in fifty ended in another state."}, "notes": ["A learned potential took the relaxation's first steps, and DFT finished it. No distortion of lower symmetry was looked for, except any that an order of spins or orbitals brings, so the crystal may be unstable against one.", "The hull is built from a list of measured and predicted phases of these elements, in the same method. Most of those were relaxed by a learned potential and then loosely by DFT, which in a few left the potential's cell as it was."], "caution": "Some of these results are doubtful; see the notes after them.", "values": {"formation_energy_eV_per_atom": -0.6, "energy_above_hull_meV_per_atom": 29, "cohesive_energy_eV_per_atom": 2.86, "band_gap_eV": 0.66, "gap_is_direct": false, "least_direct_gap_eV": 0.97, "density_g_per_cm3": 3.97, "volume_Å3_per_atom": 31.29, "magnetic_order": "none", "dimensions_of_bonding": 2, "is_polar": false, "nearest_neighbours_Å": {"Ga–Ga": 2.45, "Ga–Br": 2.55}, "neighbours": {"Ga": "2 Ga at 2.45 Å and 2 Br at 2.55 Å", "Br": "2 Ga at 2.55 Å (88° apart)"}, "lowest_mixture_of_other_formulas": [{"formula": "GaBr2", "space_group": "C2/m", "share_of_atoms": 0.75, "formation_energy_eV_per_atom": -0.838, "structure_is_from": "Alexandria"}, {"formula": "Ga", "share_of_atoms": 0.25}], "energy_above_that_mixture_meV_per_atom": 29}, "structure": {"cell": {"a": 8.763, "b": 4.589, "c": 6.761, "beta": 112.96}, "sites": [["Ga", "4i", 0.2016, 0, -0.0004], ["Br", "4i", 0.0893, 0, 0.296]], "relaxed_in": "r²SCAN+rVV10", "before_relaxation": {"source": "a calculated one from the Open Quantum Materials Database", "space_group": "C2/m", "cell": {"a": 8.859, "b": 4.716, "c": 7.439, "beta": 110.92}, "sites": [["Ga", "4i", 0.2015, 0, 0], ["Br", "4i", 0.081, 0, 0.27]]}}, "notes_on_the_results": {"notes": ["With a gap as narrow as this crystal's, r²SCAN+rVV10 can put the wrong valley lowest, as it does in Ge.", "The strongest bonds, judged by their lengths, form layers, and the shortest contact between those is Br–Br at 3.66 Å.", "The formation energy is relative to α-Ga and solid Br₂.", "Another structure of this formula, one built by analogy with a form of InBr, in space group Cmcm, lies 80 meV per atom above the crystal.", "No moments survive from a start with parallel spins.", "The band gap is indirect, from the zone-boundary point k = (1, 0, −0.5) to the zone-boundary point k = (0, 0, 0.5). The least direct gap lies at the zone-boundary point k = (1, 0, −0.5). Here k is in the reciprocal axes of the conventional cell.", "At its size, the gap in r²SCAN+rVV10 is typically 20 to 40% too narrow, by our tests, and can be under half the real one."]}, "run_times": {"relaxation_and_ground_state": ["The learned potential PET-MAD, first guess at the structure, which DFT may not use (4 atoms): 14 s on 4 vCPUs (Intel Xeon).", "r²SCAN+rVV10 single point (4 atoms, 72 k-points, spin-polarised): 15 s on 4 vCPUs (Intel Xeon).", "r²SCAN+rVV10 relaxation, 2 runs (4 atoms): 5 s (320 k-points, 2 steps) and 7 s (192 k-points, 8 steps) on 16 vCPUs (Intel Xeon).", "r²SCAN+rVV10 single point with band energies (4 atoms, 200 k-points, bands at 266 k-points): 4 s on 16 vCPUs (AMD EPYC).", "r²SCAN+rVV10 single point with band energies (4 atoms, 200 k-points, bands at 36 k-points): 9 s on 4 vCPUs (Intel Xeon).", "Together these used 6.8 vCPU-minutes."]}}